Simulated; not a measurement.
{"formula": "Sr2MnTiO6", "space_group": "P4/mmm", "property": "effective masses", "method": {"name": "r²SCAN+U without spin–orbit coupling or phonons, as the bare bands' conductivity masses, averaged over each edge's carriers at 300 K", "program": "The DFT code and BoltzTraP2 26.3.1", "known_error": "We have no test on magnets, whose masses depend strongly on the functional and the U."}, "notes": ["A carrier's mass is the harmonic mean over directions.", "The distance to the next band is the least at one k-point, among the states within 0.1 eV of the edge.", "The moments are held in their order, which a real crystal may have lost at 300 K. Another order, even of nearly the same energy, can halve or double a heavy mass.", "These masses can depend strongly on the U, and with the same U two codes differed by a quarter in one of our tests. Real carriers in such a crystal may hop as small polarons, which are left out.", "The remaining notes are on the crystal's structure and ground state.", "In our tests on oxides, the gap in r²SCAN with a U missed measured ones by 0.5 eV on average, and was about as often too wide as too narrow.", "r²SCAN+U can choose the wrong magnetic order, or give one to a crystal that really has none."], "caution": "Some of these results are doubtful; see the notes after them.", "values": {"electron_mass_mₑ": 0.53, "electron_masses_by_direction_mₑ": {"in the ab plane": 1.6, "along c": 0.23}, "electron_density_of_states_mass_mₑ": 0.88, "effective_density_of_conduction_states_at_300_K_per_cm3": 2.1e+19, "distance_to_the_next_conduction_band_of_its_spin_eV": 0.5, "hole_mass_mₑ": 1.9, "hole_masses_by_direction_mₑ": {"in the ab plane": 1.9, "along c": 1.8}, "hole_density_of_states_mass_mₑ": 5.2, "effective_density_of_valence_states_at_300_K_per_cm3": 2.9e+20, "distance_to_the_next_valence_band_of_its_spin_eV": 0.0}, "structure": {"cell": {"a": 5.441, "c": 3.863}, "sites": [["Sr", "2e", 0, 0.5, 0.5], ["Mn", "1a", 0, 0, 0], ["Ti", "1c", 0.5, 0.5, 0], ["O", "1b", 0, 0, 0.5], ["O", "1d", 0.5, 0.5, 0.5], ["O", "4j", 0.2461, 0.2461, 0]], "relaxed_in": "r²SCAN+U (U = 1.7 eV on Mn and 1.4 eV on Ti)", "starting_structure": "a calculated one from the Materials Project"}, "ground_state": {"method": "r²SCAN+U", "program": "dft", "energy_above_hull_meV_per_atom": 10, "magnetic_order": "antiferromagnetic"}, "notes_on_the_results": {"notes": ["Three bands of one spin meet at the valence top, to within 5 meV.", "The gap of these bands, 1.25 eV, is well under HSE06's, 2.34, but HSE06 can overstate the gaps of such compounds, so either may be the nearer.", "The magnetic cell is twice as large as the crystal's primitive cell. That folds the bands, so the next band can be the same one, brought from another wavevector.", "The remaining notes are on the crystal's structure and ground state.", "The crystal lies 10 meV per atom above another structure of this formula, one from the Materials Project in space group Fm-3m."]}, "run_times": {"this_property": ["r²SCAN+U single point with band energies, 6 runs (20 atoms, 192 k-points, spin-polarised): from 14 s (bands at 30 k-points) to 61 s (bands at 320 k-points) on 16 vCPUs (AMD EPYC), summing to 3.7 min.", "BoltzTraP2, band interpolation and Boltzmann transport (20 atoms, 14 bands, 658 irreducible k-points): 16 s on 4 vCPUs (Intel Xeon).", "Together these used 61 vCPU-minutes."]}}